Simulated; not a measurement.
{"formula": "Mn2Fe3", "space_group": "C2/c", "property": "Bader charges", "method": {"name": "r²SCAN, with Bader's analysis of the density", "program": "our DFT code", "known_error": "In our tests on over 100 crystals, our DFT code's and VASP's mean charges of an element differed by 0.01 e in the median, and by about 0.3 e at most, in perchlorates, where our DFT code's match a calculation with all the electrons."}, "notes": ["A Bader charge is not an oxidation state: in a salt it's usually smaller, and in an alloy it also counts how the atoms share the space.", "Our own script averages the atoms' charges, and gives any maximum of the density on a bond between two like atoms of a non-metal or metalloid to those atoms.", "Electrons between the atoms, as in an electride, count as an atom's unless the density has a maximum there.", "The remaining notes are on the crystal's structure and ground state.", "r²SCAN puts the magnetic metals Cr, Fe and Co too low in energy beside many of their compounds, so one that has been made can seem unstable, most of all where that element is among its competing phases.", "r²SCAN can give a metal moments that are too large, or that the real one lacks, and can choose the wrong order.", "r²SCAN's large moments on Mn made several metals' volumes over 5% too large in our tests."], "values": {"mean_charges_e": {"Mn": 0.21, "Fe": -0.14}, "mean_basin_volumes_Å3": {"Mn": 12.8, "Fe": 13.6}}, "structure": {"cell": {"a": 9.131, "b": 4.805, "c": 6.607, "beta": 113.64}, "sites": [["Mn", "8f", 0.1019, 0.1466, 0.4534], ["Fe", "4e", 0, 0.6301, 0.25], ["Fe", "8f", 0.1953, 0.3584, 0.1444]], "relaxed_in": "r²SCAN", "starting_structure": "a calculated one from the Alexandria database"}, "ground_state": {"method": "r²SCAN", "program": "our DFT code", "energy_above_hull_meV_per_atom": 175, "magnetic_order": "ferromagnetic"}, "notes_on_the_results": {"notes": ["The remaining notes are on the crystal's structure and ground state.", "Another structure of this formula, one built by analogy with a form of Fe₃Ni₂, in space group P4/mmm, lies 48 meV per atom below the crystal."]}, "run_times": {"this_property": ["Our DFT code, r²SCAN single point with Bader charges (10 atoms, 700 k-points, spin-polarised): 72 s on 16 vCPUs (AMD EPYC)."]}}